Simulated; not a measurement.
{"formula": "Sr4AsI5", "space_group": "C2/m", "property": "relaxed structure and formation energy", "method": {"name": "r²SCAN+rVV10", "program": "our DFT code"}, "notes": ["A learned potential took the relaxation's first steps, and DFT finished it. No distortion of lower symmetry was looked for, except any that an order of spins or orbitals brings, so the crystal may be unstable against one.", "The values with spin–orbit coupling rest on a further run, with no atom moved. All the others leave it out. In our tests on six compounds, our DFT code and VASP differed by 0.01 eV per atom on average in the coupling's effect on the formation energy.", "The hull is built from a list of measured and predicted phases of these elements, in the same method. Most of those were relaxed by a learned potential and then loosely by DFT, which in a few left the potential's cell as it was.", "A label such as Sr1 counts that element's sites, in the structure's order.", "Our list of phases has no other structure of this formula, so none was compared.", "The gap of a halide in r²SCAN+rVV10 is typically 25 to 35% too narrow, by our tests."], "structure": {"cell": {"a": 20.188, "b": 4.631, "c": 9.093, "beta": 104.93}, "sites": [["Sr", "4i", 0.1575, 0, 0.0935], ["Sr", "4i", 0.4973, 0, 0.7695], ["As", "2a", 0, 0, 0], ["I", "2c", 0, 0, 0.5], ["I", "4i", 0.3308, 0, 0.1638], ["I", "4i", 0.329, 0, 0.6499]], "relaxed_in": "r²SCAN+rVV10", "before_relaxation": {"source": "a calculated one from the Alexandria database", "space_group": "C2/m", "cell": {"a": 20.544, "b": 4.687, "c": 9.313, "beta": 104.08}, "sites": [["Sr", "4i", 0.1555, 0, 0.0919], ["Sr", "4i", 0.4992, 0, 0.7723], ["As", "2a", 0, 0, 0], ["I", "2c", 0, 0, 0.5], ["I", "4i", 0.3299, 0, 0.1563], ["I", "4i", 0.3332, 0, 0.6588]]}}, "values": {"formation_energy_eV_per_atom": -1.856, "energy_above_hull_meV_per_atom": 11, "cohesive_energy_eV_per_atom": 3.67, "band_gap_eV": 2.19, "gap_is_direct": false, "least_direct_gap_eV": 2.21, "density_g_per_cm3": 4.29, "volume_Å3_per_atom": 41.07, "magnetic_order": "none", "formation_energy_with_spin_orbit_eV_per_atom": -1.842, "band_gap_with_spin_orbit_eV": 2.15, "least_direct_gap_with_spin_orbit_eV": 2.18, "dimensions_of_bonding": 3, "is_polar": false, "nearest_neighbours_Å": {"Sr–As": 3.07, "Sr–I": 3.25}, "neighbours": {"Sr1": "1 As at 3.07 Å and 5 I (2 at 3.25, 2 at 3.34 and 1 at 3.39 Å) [SrAsI₅ octahedron, angles 83 to 95°]", "Sr2": "2 As at 3.11 Å and 4 I (1 at 3.29, 1 at 3.37 and 2 at 3.38 Å) [SrAs₂I₄ octahedron, angles 86 to 96°]", "As": "6 Sr (2 at 3.07 and 4 at 3.11 Å)", "I1": "4 Sr at 3.38 Å", "I2": "4 Sr (2 at 3.34, 1 at 3.37 and 1 at 3.39 Å)", "I3": "3 Sr (2 at 3.25 and 1 at 3.29 Å)"}, "lowest_mixture_of_other_formulas": [{"formula": "Sr3AsI3", "space_group": "I4_132", "share_of_atoms": 0.7, "formation_energy_eV_per_atom": -1.833, "structure_is_by_analogy": true}, {"formula": "SrI2", "space_group": "Pnma", "share_of_atoms": 0.3, "formation_energy_eV_per_atom": -1.944, "structure_is_from": "the Materials Project"}], "energy_above_that_mixture_meV_per_atom": 11}, "notes_on_the_results": {"notes": ["Through its 1 As and 5 I, Sr1 shares edges with 8 Sr, and corners with 2 Sr (Sr–As/I–Sr 180°). Through its 2 As and 4 I, Sr2 shares edges with 8 Sr, and corners with 5 Sr (Sr–As/I–Sr 180°).", "The formation energy is relative to fcc Sr (ferromagnetic in r²SCAN+rVV10, unlike the real metal; the moments lower that metal by about 8 meV per Sr atom), grey As and solid I₂.", "The relaxed crystal is itself among the listed phases, one from Alexandria.", "No moments survive from a start with parallel spins.", "The band gap is indirect, from Γ to the zone-boundary point k = (1, 0, 0). The least direct gap lies at the zone-boundary point k = (1, 0, 0). Here k is in the reciprocal axes of the conventional cell."], "on_the_method": {"known_error": "On compounds with a large volume per atom in our tests, it missed measured formation enthalpies by 0.06 eV per atom and volumes by 1.7% on average. Its competing phases and elements may have used any of our builds. Put on one zero, their energies agreed within 0.13 meV per atom in nine of ten, but about one magnetic run in fifty ended in another state."}}, "run_times": {"relaxation_and_ground_state": ["The learned potential PET-MAD, first guess at the structure, which DFT may not use (10 atoms): 10 s on 4 vCPUs (Intel Xeon).", "Our DFT code, r²SCAN+rVV10 single point, 2 runs (10 atoms): 10 s (15 k-points) and 22 s (24 k-points, spin-polarised) on 4 vCPUs (Intel Xeon).", "Our DFT code, r²SCAN+rVV10 relaxation, 2 runs (10 atoms): 10 s (24 k-points, 6 steps) and 12 s (96 k-points, 2 steps) on 16 vCPUs (Intel Xeon).", "Our DFT code, r²SCAN+rVV10 single point with band energies, 2 runs (10 atoms, 24 k-points): 10 s (bands at 44 k-points) and 13 s (bands at 74 k-points) on 16 vCPUs (Intel Xeon).", "Our DFT code, r²SCAN+rVV10+SOC single point with band energies (10 atoms, 15 k-points, bands at 11 k-points): 11 s on 16 vCPUs (Intel Xeon).", "Together these used 18 vCPU-minutes."]}}